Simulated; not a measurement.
{"formula": "Co2TiGe", "space_group": "Fm-3m", "property": "surface energy and work function", "of": {"face": "(1 1 1)", "terminations": ["Ti, with Co at 0.84 Å beneath it as cut", "Co, with Ge at 0.84 Å beneath it as cut"]}, "method": {"name": "r²SCAN on a slab", "program": "dft", "known_error": "In our r²SCAN tests on four faces of Fe and Ni, work functions were 0.25 to 1.0 eV too low, and Fe's mean surface energy matched measurement; other magnets' are untested."}, "notes": ["The slab was started in the crystal's magnetic order, and no other was tried at the face.", "The surface stress is rough: in our test on one face of a metal, it went from 0.8 to 1.9 N/m with the mesh and the thickness.", "The moments are sizes, for each element's outermost atoms, however deep those lie. Each is within a sphere whose radius is about 0.4 of its atom's shortest bond, so a change in that bond at the face changes the value by that alone.", "The cut breaks 27.4 Co–Ti (2.51 Å), 20.6 Co–Co (2.90 Å), 20.6 Ti–Ge (2.90 Å) and 13.7 Co–Ge (2.51 Å) bonds per nm², for the two new faces together.", "The slab's two sides differ, so its energy and stress are their means, and any pair of numbers is in the order of the terminations.", "The slab is bare and stoichiometric. A learned potential (PET-OMat) chose its cut and starting positions, from which r²SCAN relaxed it, with its middle held. A reconstruction may have been missed, and no other thickness was tried.", "The remaining notes are on the crystal's structure and ground state.", "r²SCAN can give a metal moments that are too large, or that the real one lacks, and can choose the wrong order."], "structure": {"cell": {"a": 5.804}, "sites": [["Co", "8c", 0.25, 0.25, 0.25], ["Ti", "4a", 0, 0, 0], ["Ge", "4b", 0.5, 0.5, 0.5]], "relaxed_in": "r²SCAN", "starting_structure": "a calculated one from the Materials Project", "slab": {"atoms": 16, "thickness_A": 13.4, "surface_cell": {"a": 4.1, "b": 4.1, "gamma": 120.0}}}, "values": {"mean_surface_energy_J_per_m2": 2.54, "work_function_eV": [3.01, 3.77], "mean_tensile_surface_stress_averaged_over_directions_N_per_m": 2.9, "outer_atoms_move_out_from_slab_middle_A": [{"Ti": -0.13}, {"Co": -0.25}], "moment_within_spheres_of_topmost_atoms_μB": [{"Co": 0.54}, {"Co": 1.16}], "their_moment_within_spheres_in_the_crystal_μB": [{"Co": 1.2}, {"Co": 1.2}]}, "ground_state": {"method": "r²SCAN", "program": "dft", "energy_above_hull_meV_per_atom": 0, "magnetic_order": "ferromagnetic"}, "notes_on_the_results": {"notes": ["Another cut of this face gives 2.8 J/m²."]}, "run_times": {"this_property": ["The learned potential PET-OMat, first guess at the structure, which DFT may not use (4 atoms): 10 s on 4 vCPUs (Intel Xeon).", "The learned potential PET-OMat, screening and relaxations of candidate slabs, 3 runs (at most 96 atoms): from 16 s (1 face) to 74 s (7 faces) on 16 vCPUs, summing to 1.9 min.", "r²SCAN relaxation in a fixed cell (20 atoms, 63 k-points, spin-polarised, cell with vacuum, 4 steps): 80 s on 4 vCPUs (AMD EPYC 9R45).", "r²SCAN relaxation in a fixed cell, 4 runs (spin-polarised, cell with vacuum): from 17 s (16 atoms, 81 k-points, 4 steps) to 1.9 min (32 atoms, 54 k-points, 7 steps) on 16 vCPUs, summing to 4.6 min.", "r²SCAN single point, 4 runs (spin-polarised): from 48 s (4 atoms, 3,920 k-points) to 5.3 min (20 atoms, 140 k-points, cell with vacuum) on 4 vCPUs (Intel Xeon), summing to 10 min.", "r²SCAN single point, 6 runs (spin-polarised): from 22 s (16 atoms, 196 k-points, cell with vacuum) to 90 s (32 atoms, 100 k-points, cell with vacuum) on 16 vCPUs, summing to 6.3 min.", "Together these used 4.2 vCPU-hours.", "These runs were for 5 cuts of its faces together."]}}